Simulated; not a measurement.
{"formula": "La2TaIr3Si4", "space_group": "P-4m2", "property": "plasma frequency and Fermi velocity", "method": {"name": "r²SCAN", "program": "The DFT code and BoltzTraP2 26.3.1", "known_error": "In our tests on 28 metals, its plasma frequencies missed the measured ones by 13% in the median and were mostly too high, most of all in the magnets Fe and FeSn, at 1.7 and 2.6 times the measured."}, "notes": ["BoltzTraP2 interpolated the bands from 276 irreducible k-points. The sums over the Fermi surface are at 300 K, without spin–orbit coupling. The plasma frequency is Drude's, unscreened. All electrons are taken to have one mean free path λ, which isn't calculated. Correlations that make electrons heavier are left out."], "values": {"plasma_frequency_eV": 3.43, "rms_fermi_velocity_1e5_m_per_s": 3.52, "resistivity_times_mean_free_path_1e-16_ohm_m2": 16.9, "lowest_plasma_frequency_eV": 2.32, "highest_plasma_frequency_eV": 3.86, "resistivity_times_mean_free_path_along_best_axis_1e-16_ohm_m2": 14.2, "resistivity_times_mean_free_path_along_worst_axis_1e-16_ohm_m2": 27.3}, "structure": {"cell": {"a": 4.179, "c": 10.476}, "sites": [["La", "2g", 0, 0.5, 0.2607], ["Ta", "1a", 0, 0, 0], ["Ir", "1b", 0.5, 0.5, 0], ["Ir", "2g", 0, 0.5, 0.6186], ["Si", "1c", 0.5, 0.5, 0.5], ["Si", "1d", 0, 0, 0.5], ["Si", "2g", 0, 0.5, 0.8552]], "relaxed_in": "r²SCAN", "starting_structure": "a calculated one from the Alexandria database"}, "ground_state": {"method": "r²SCAN", "program": "dft", "energy_above_hull_meV_per_atom": 106, "magnetic_order": "none"}, "notes_on_the_results": {"notes": ["The plasma frequency is 3.86 eV in the ab plane and 2.32 along c, with a root mean square of 3.43. On their own k-mesh, these sums have 0.66 states per eV and atom at the Fermi level.", "The resistivity times λ is 14.2 × 10⁻¹⁶ Ω m² in the ab plane and 27.3 along c, with a harmonic mean of 16.9."]}, "run_times": {"this_property": ["r²SCAN single point with band energies (10 atoms, 256 k-points, bands at 50 k-points): 12 s on 4 vCPUs (AMD EPYC).", "r²SCAN single point with band energies, 4 runs (10 atoms, 256 k-points): from 13 s to 18 s (both of those: bands at 320 k-points) on 16 vCPUs (AMD EPYC), summing to 59 s.", "BoltzTraP2, band interpolation and Boltzmann transport, 3 runs (10 atoms): from 4 s (6 bands, 50 irreducible k-points) to 5 s (7 bands, 276 irreducible k-points) on 4 vCPUs (Intel Xeon), summing to 13 s.", "Together these used 17 vCPU-minutes."]}}